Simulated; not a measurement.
{"material": "amorphous SiO₂/largely crystalline HfO₂ with an oxide layer of 75% Sm and 25% Rb", "family": "dipole layers between amorphous silica and largely crystalline hafnia", "design": {"dopant": "Rb", "codopant": "Sm", "share": 75}, "added_cations_1e14_per_cm2": {"Rb": 1.81, "Sm": 5.44}, "method": "Learned potentials made this structure. NEP89 quenched the two films, and PET-MAD relaxed them, and then, with every mass set to 25 u, melted the middle of the stack at 5000 K, held it at 3200 K for 4.5 ps, cooled it to 1400 K in 9 ps and then to 100 K, and relaxed it. r²SCAN in our DFT code at 500 eV (PAW, Γ point, dipole correction) then relaxed it for up to 12 steps, towards 0.12 eV/Å. Atoms tagged 0 stayed where the potentials put them, and those tagged 2 moved as one body. The undoped stacks' and crystalline oxides' values were calculated beforehand in our DFT code, with the same PAW files. A threshold shift is the vacuum step of a blank, which is the same stack with a layer of HfO₂, less this stack's. The learned potential is poor for open 4f shells, so it melted Y in place of Sm, and only the DFT relaxation tells the two apart. There Sm is trivalent, with its 4f electrons held in the core, so their levels are left out of the gap.", "check_against_measurements": "This method missed its check: for six elements, differences between mean shifts were 0.32 V off, where 0.25 was allowed and predicting no change gives 0.44. That supports a large change's direction, and not its size. The other quantities are unchecked. No measured shift was compared for Rb. No measured shift was compared for Sm.", "limits": "There is no silicon channel, gate metal or fixed charge, and the layer was put at the interface by hand. The potentials have no explicit long-range electrostatics. PET-MAD's energies favour large dipoles more than r²SCAN's do, so it probably exaggerates differences between layers. The slab's free faces can set its gap. The melt's height is fixed by an assumed volume for each oxide, which the added thickness mostly repeats.", "note": "This is one small glass. Its step scatters from glass to glass by 0.6 to 1.2 V, depending on the layer, so only the mean of many is a prediction. A state's shares are as our DFT code divides it among the atoms, and another division would give other shares.", "caution": "Some of these results are doubtful; see the notes after them.", "zero_of_the_shifts": "The blank only adds HfO₂ to HfO₂, which should shift nothing, yet its vacuum step lies 0.26 ± 0.05 V from that of the stack with no layer, for an unknown cause. So the zero of these shifts is unsure by about that much, and those from the blank were mostly more negative than the measured ones.", "threshold_shift_of_all_cells_V": {"mean": -0.799, "standard_error": 0.088, "cells": 126, "mean_from_the_stack_with_no_layer": -0.53}, "r2SCAN": {"vacuum_step_hafnia_less_silica_eV": -1.4, "slab_gap_eV": 4.3, "highest_filled_state_shares": {"Si": 0.0, "O": 0.95, "Hf": 0.03, "Rb": 0.0, "Sm": 0.02}, "lowest_empty_state_shares": {"Si": 0.01, "O": 0.43, "Hf": 0.54, "Rb": 0.0, "Sm": 0.02}, "threshold_shift_V": -0.108, "largest_force_left_eV_per_angstrom": 0.281, "dopants": {"Rb": {"effective_coordination_number": 6.29, "oxygen_bond_angstrom": 3.031, "share_of_its_oxygens_on_Si": 1.0, "share_of_its_oxygens_on_Hf": 0.17}, "Sm": {"effective_coordination_number": 5.18, "oxygen_bond_angstrom": 2.289, "share_of_its_oxygens_on_Si": 0.62, "share_of_its_oxygens_on_Hf": 0.5}}, "Si_O_Si_bridges": 37, "oxygens_on_one_Si": 22, "O_O_bonds": 0}, "structure_from_the_learned_potentials": {"cell_angstrom": [10.5, 10.5, 30.0], "elements": "Si O O O O O O Si O Si O O Si O Si Si O O O O O O O Si O Si Si Si O Si O O Si O Si O O O Si Si O O O O O O Si Si O O O O O O Si Si O O O O O Si Si O O O O Si O Si O Si O Hf Hf O Hf Hf Hf O O Hf Hf O O Hf Hf O Hf O O O O O O O Hf O Hf Hf O O O Hf O O O O O O Hf O O Hf O O O Hf O O O Hf O O O Hf O Hf O O O O O O O Hf Hf O Hf Hf O O O O Rb O O O Sm O O O O Sm Sm O Sm Rb O O Sm Sm", "tags": "000101010101000101100110101010011100000101101001111000110010110010111110122221212221221211212122211112212211221111111222222112211121212112212111111111111111111111", "positions_angstrom": [[4.192, 7.309, 6.598], [10.113, 2.678, 7.274], [5.676, 0.878, 5.476], [5.214, 2.61, 14.134], [7.445, 2.252, 6.981], [3.192, 5.538, 12.694], [2.158, 2.069, 6.752], [3.556, 8.746, 11.334], [2.629, 6.923, 6.37], [4.18, 2.416, 15.368], [1.363, 6.406, 8.698], [2.858, 7.446, 10.635], [7.486, 5.762, 8.932], [6.693, 7.176, 8.819], [5.198, 10.013, 6.295], [8.477, 0.313, 10.213], [8.448, 8.192, 6.731], [7.662, 5.281, 10.458], [3.859, 5.315, 18.414], [10.499, 6.681, 6.331], [5.989, 3.708, 5.608], [2.508, 2.462, 11.34], [0.612, 8.538, 9.87], [3.377, 1.341, 7.548], [1.144, 5.399, 18.622], [1.363, 6.176, 7.07], [9.438, 7.801, 16.219], [5.959, 2.256, 6.358], [4.15, 8.688, 12.82], [1.162, 3.162, 7.434], [6.44, 9.789, 7.316], [9.179, 6.752, 14.979], [1.359, 7.111, 10.138], [9.681, 10.12, 11.228], [8.837, 1.728, 7.578], [5.156, 6.067, 6.238], [8.263, 9.516, 9.134], [6.666, 4.734, 7.978], [5.213, 7.354, 9.436], [1.749, 4.232, 15.047], [4.788, 8.552, 5.692], [5.884, 3.776, 11.77], [5.231, 6.1, 10.541], [4.737, 2.256, 7.458], [7.431, 0.771, 11.344], [1.644, 3.34, 8.989], [6.424, 5.077, 6.384], [8.048, 0.02, 16.142], [6.97, 9.71, 17.131], [2.227, 9.826, 11.386], [2.756, 5.428, 15.532], [8.926, 6.031, 8.249], [8.643, 1.626, 9.186], [3.774, 10.405, 6.964], [0.725, 9.968, 10.642], [1.603, 6.031, 12.853], [4.245, 7.67, 8.195], [7.83, 5.786, 5.883], [4.926, 8.728, 10.364], [1.404, 4.589, 6.747], [0.34, 7.746, 17.142], [4.03, 8.356, 19.881], [8.938, 6.659, 6.738], [8.978, 0.225, 6.966], [9.255, 9.401, 15.802], [2.813, 1.052, 9.045], [0.818, 6.204, 11.399], [1.916, 2.036, 9.947], [0.97, 4.753, 13.704], [6.37, 5.288, 11.474], [6.718, 6.03, 12.895], [8.029, 9.513, 7.524], [8.525, 1.339, 17.048], [9.464, 1.54, 24.098], [4.216, 9.374, 22.997], [0.718, 7.934, 24.521], [5.965, 1.538, 24.098], [5.604, 5.218, 17.237], [9.464, 6.79, 24.096], [3.959, 9.64, 20.888], [2.466, 8.257, 22.704], [7.714, 9.376, 23.0], [2.466, 6.786, 24.094], [4.227, 4.308, 20.854], [0.712, 5.494, 24.463], [0.715, 4.123, 22.995], [9.582, 5.343, 20.371], [7.71, 5.496, 24.47], [2.38, 0.911, 20.336], [0.758, 9.637, 20.76], [7.716, 2.688, 24.524], [9.356, 9.51, 18.882], [5.966, 3.009, 22.708], [2.661, 8.204, 18.981], [7.716, 7.938, 24.524], [4.215, 7.935, 24.522], [7.714, 4.126, 22.998], [4.519, 3.274, 16.748], [7.534, 8.312, 18.719], [5.975, 0.409, 20.298], [7.543, 9.532, 20.762], [2.465, 3.006, 22.703], [4.213, 2.685, 24.522], [5.826, 5.467, 20.404], [7.71, 0.247, 24.472], [9.453, 0.287, 22.513], [5.4, 9.002, 19.102], [0.851, 3.6, 16.189], [0.718, 2.685, 24.522], [2.461, 0.282, 22.512], [2.38, 5.284, 20.28], [9.067, 7.151, 19.677], [7.294, 4.229, 16.667], [7.656, 5.397, 14.711], [8.218, 7.369, 17.169], [4.286, 6.945, 20.604], [0.43, 1.473, 19.77], [0.716, 9.373, 22.996], [9.464, 8.261, 22.709], [5.96, 0.286, 22.512], [0.712, 0.244, 24.465], [4.215, 4.124, 22.995], [2.462, 5.532, 22.511], [7.769, 1.549, 20.023], [2.448, 3.05, 19.498], [5.966, 6.787, 24.097], [5.959, 5.535, 22.51], [4.326, 2.796, 18.904], [3.139, 0.642, 18.563], [0.886, 6.763, 20.706], [4.216, 0.244, 24.468], [7.689, 4.777, 20.922], [5.966, 8.26, 22.709], [4.395, 1.667, 20.641], [9.453, 5.536, 22.511], [7.638, 2.741, 18.164], [9.39, 0.35, 20.359], [9.465, 3.011, 22.709], [2.465, 1.537, 24.095], [0.4, 8.137, 19.376], [4.215, 5.493, 24.467], [5.769, 6.027, 15.438], [6.055, 3.91, 18.976], [0.705, 4.21, 20.925], [1.633, 10.103, 14.339], [3.909, 0.886, 15.688], [5.794, 1.354, 18.434], [8.166, 3.771, 13.894], [0.638, 3.251, 18.269], [6.367, 6.53, 18.735], [7.446, 0.521, 14.736], [9.142, 3.858, 18.891], [1.753, 7.37, 13.721], [3.976, 7.07, 14.257], [3.847, 3.52, 12.513], [2.823, 3.035, 14.575], [7.139, 2.08, 13.156], [7.24, 8.796, 12.586], [0.676, 0.987, 10.044], [3.76, 8.164, 16.213], [2.363, 6.713, 17.181], [4.612, 10.001, 17.122]]}, "structure_after_r2SCAN": {"cell_angstrom": [10.5, 10.5, 30.0], "elements": "Si O O O O O O Si O Si O O Si O Si Si O O O O O O O Si O Si Si Si O Si O O Si O Si O O O Si Si O O O O O O Si Si O O O O O O Si Si O O O O O Si Si O O O O Si O Si O Si O Hf Hf O Hf Hf Hf O O Hf Hf O O Hf Hf O Hf O O O O O O O Hf O Hf Hf O O O Hf O O O O O O Hf O O Hf O O O Hf O O O Hf O O O Hf O Hf O O O O O O O Hf Hf O Hf Hf O O O O Rb O O O Sm O O O O Sm Sm O Sm Rb O O Sm Sm", "tags": "000101010101000101100110101010011100000101101001111000110010110010111110122221212221221211212122211112212211221111111222222112211121212112212111111111111111111111", "positions_angstrom": [[4.192, 7.309, 6.598], [10.113, 2.678, 7.274], [5.676, 0.878, 5.476], [4.433, 2.567, 13.841], [7.445, 2.252, 6.981], [2.49, 5.578, 12.52], [2.158, 2.069, 6.752], [3.366, 8.798, 11.226], [2.629, 6.923, 6.37], [3.259, 2.167, 14.884], [1.363, 6.406, 8.698], [2.594, 7.477, 10.679], [7.486, 5.762, 8.932], [6.693, 7.176, 8.819], [5.198, 10.013, 6.295], [8.419, 0.318, 10.184], [8.448, 8.192, 6.731], [7.507, 5.251, 10.466], [2.534, 4.945, 18.076], [10.499, 6.681, 6.331], [5.989, 3.708, 5.608], [1.928, 2.206, 11.322], [0.412, 8.555, 9.63], [3.377, 1.341, 7.548], [-0.214, 5.111, 18.226], [1.363, 6.176, 7.07], [8.306, 7.662, 15.952], [5.959, 2.256, 6.358], [3.813, 8.824, 12.75], [1.162, 3.162, 7.434], [6.44, 9.789, 7.316], [8.352, 6.624, 14.708], [1.135, 7.169, 10.064], [9.709, 10.272, 11.175], [8.837, 1.728, 7.578], [5.156, 6.067, 6.238], [8.263, 9.516, 9.134], [6.666, 4.734, 7.978], [5.213, 7.354, 9.436], [1.061, 4.059, 14.676], [4.788, 8.552, 5.692], [5.537, 3.669, 11.493], [5.035, 6.029, 10.394], [4.737, 2.256, 7.458], [7.298, 0.639, 11.267], [1.644, 3.34, 8.989], [6.424, 5.077, 6.384], [6.92, -0.16, 15.95], [5.794, 9.5, 16.84], [2.071, 9.893, 11.109], [2.197, 5.117, 15.262], [8.926, 6.031, 8.249], [8.643, 1.626, 9.186], [3.774, 10.405, 6.964], [0.604, 9.98, 10.349], [0.917, 6.06, 12.713], [4.245, 7.67, 8.195], [7.83, 5.786, 5.883], [4.814, 8.673, 10.382], [1.404, 4.589, 6.747], [-0.88, 7.602, 16.926], [2.673, 8.115, 19.482], [8.938, 6.659, 6.738], [8.978, 0.225, 6.966], [8.119, 9.248, 15.554], [2.813, 1.052, 9.045], [0.305, 6.365, 11.217], [1.693, 1.913, 9.806], [0.238, 4.758, 13.444], [6.11, 5.17, 11.338], [6.218, 5.876, 12.79], [8.029, 9.513, 7.524], [7.394, 1.136, 16.879], [8.04, 1.284, 23.705], [2.793, 9.117, 22.604], [-0.706, 7.678, 24.128], [4.542, 1.282, 23.706], [4.248, 4.902, 16.774], [8.04, 6.533, 23.704], [2.526, 9.402, 20.481], [1.042, 8.0, 22.312], [6.29, 9.12, 22.607], [1.042, 6.53, 23.701], [2.832, 4.046, 20.485], [-0.712, 5.237, 24.071], [-0.708, 3.866, 22.602], [8.18, 5.078, 19.993], [6.286, 5.24, 24.077], [1.033, 0.66, 19.956], [-0.639, 9.368, 20.421], [6.293, 2.432, 24.131], [8.015, 9.228, 18.514], [4.542, 2.752, 22.316], [1.299, 7.964, 18.605], [6.293, 7.681, 24.132], [2.791, 7.678, 24.13], [6.29, 3.87, 22.605], [3.386, 2.902, 16.359], [6.2, 7.999, 18.325], [4.634, 0.163, 19.952], [6.18, 9.26, 20.377], [1.042, 2.75, 22.31], [2.79, 2.429, 24.13], [4.408, 5.214, 19.975], [6.287, -0.01, 24.08], [8.03, 0.031, 22.12], [4.077, 8.758, 18.778], [0.097, 3.512, 15.806], [-0.706, 2.428, 24.129], [1.037, 0.026, 22.119], [0.962, 4.958, 19.897], [7.7, 6.876, 19.264], [6.047, 3.96, 16.412], [6.826, 5.242, 14.693], [6.987, 7.117, 16.708], [2.933, 6.712, 20.206], [-0.916, 1.179, 19.4], [-0.708, 9.116, 22.603], [8.04, 8.004, 22.316], [4.537, 0.029, 22.12], [-0.712, -0.013, 24.072], [2.792, 3.867, 22.603], [1.038, 5.276, 22.118], [6.407, 1.303, 19.743], [1.059, 2.795, 19.154], [4.542, 6.53, 23.704], [4.536, 5.279, 22.118], [2.938, 2.562, 18.522], [1.782, 0.508, 18.12], [-0.507, 6.458, 20.328], [2.792, -0.013, 24.075], [6.272, 4.524, 20.525], [4.543, 8.003, 22.316], [3.013, 1.415, 20.249], [8.029, 5.28, 22.119], [6.284, 2.51, 17.898], [8.029, 0.079, 19.971], [8.041, 2.754, 22.316], [1.042, 1.281, 23.703], [-0.925, 7.876, 19.043], [2.791, 5.236, 24.074], [4.882, 5.842, 15.138], [4.681, 3.647, 18.605], [-0.718, 3.922, 20.546], [0.634, 10.239, 13.775], [2.946, 0.623, 15.037], [4.483, 1.105, 18.109], [7.483, 3.621, 13.96], [-0.719, 2.908, 17.776], [5.016, 6.256, 18.287], [6.389, 0.364, 14.54], [7.801, 3.613, 18.551], [0.996, 7.327, 13.696], [3.32, 7.118, 14.076], [3.336, 3.618, 12.116], [1.973, 2.841, 14.054], [6.513, 1.964, 12.977], [7.033, 8.637, 12.576], [0.532, 0.823, 9.436], [2.751, 7.857, 16.108], [1.089, 6.422, 16.731], [3.395, 9.88, 16.763]]}, "notes_on_the_results": {"known_limit": "Where our DFT code holds a lanthanide's 4f shell in the core, it uses pslibrary's PAW files with an added f projector. That projector was set by agreement with VASP, so a repeat in VASP isn't wholly independent. "}, "run_times": ["melt and quench of 2 cells with the learned potential PET-MAD, 64 runs (162 atoms): 2,104 to 6,999 s each on 4 vCPUs (AMD EPYC, Intel Xeon).", "r²SCAN relaxation in our DFT code, 127 runs (162 atoms): 196 to 1,359 s each on 16 vCPUs (AMD EPYC, Intel Xeon).", "HSE06 single point in our DFT code, 4 runs (162 atoms): 490 to 1,117 s each on 16 vCPUs (AMD EPYC, Intel Xeon)."]}